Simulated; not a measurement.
{"material": "amorphous SiO₂/largely crystalline HfO₂ with an oxide layer of 75% Sm and 25% Zr", "family": "dipole layers between amorphous silica and largely crystalline hafnia", "design": {"dopant": "Zr", "codopant": "Sm", "share": 75}, "added_cations_1e14_per_cm2": {"Sm": 5.44, "Zr": 1.81}, "method": "Learned potentials made this structure. NEP89 quenched the two films, and PET-MAD relaxed them, and then, with every mass set to 25 u, melted the middle of the stack at 5000 K, held it at 3200 K for 4.5 ps, cooled it to 1400 K in 9 ps and then to 100 K, and relaxed it. r²SCAN in our DFT code at 500 eV (PAW, Γ point, dipole correction) then relaxed it for up to 12 steps, towards 0.12 eV/Å. Atoms tagged 0 stayed where the potentials put them, and those tagged 2 moved as one body. The undoped stacks' and crystalline oxides' values were calculated beforehand in our DFT code, with the same PAW files. A threshold shift is the vacuum step of a blank, which is the same stack with a layer of HfO₂, less this stack's. The learned potential is poor for open 4f shells, so it melted Y in place of Sm, and only the DFT relaxation tells the two apart. There Sm is trivalent, with its 4f electrons held in the core, so their levels are left out of the gap.", "check_against_measurements": "This method missed its check: for six elements, differences between mean shifts were 0.32 V off, where 0.25 was allowed and predicting no change gives 0.44. That supports a large change's direction, and not its size. The other quantities are unchecked. No measured shift was compared for Sm. No measured shift was compared for Zr.", "limits": "There is no silicon channel, gate metal or fixed charge, and the layer was put at the interface by hand. The potentials have no explicit long-range electrostatics. PET-MAD's energies favour large dipoles more than r²SCAN's do, so it probably exaggerates differences between layers. The slab's free faces can set its gap. The melt's height is fixed by an assumed volume for each oxide, which the added thickness mostly repeats.", "note": "This is one small glass. Its step scatters from glass to glass by 0.6 to 1.2 V, depending on the layer, so only the mean of many is a prediction. A state's shares are as our DFT code divides it among the atoms, and another division would give other shares.", "caution": "Some of these results are doubtful; see the notes after them.", "zero_of_the_shifts": "The blank only adds HfO₂ to HfO₂, which should shift nothing, yet its vacuum step lies 0.26 ± 0.05 V from that of the stack with no layer, for an unknown cause. So the zero of these shifts is unsure by about that much, and those from the blank were mostly more negative than the measured ones.", "threshold_shift_of_all_cells_V": {"mean": -0.406, "standard_error": 0.067, "cells": 128, "mean_from_the_stack_with_no_layer": -0.142}, "r2SCAN": {"vacuum_step_hafnia_less_silica_eV": -1.843, "slab_gap_eV": 3.488, "highest_filled_state_shares": {"O": 0.95, "Si": 0.02, "Hf": 0.0, "Sm": 0.03, "Zr": 0.0}, "lowest_empty_state_shares": {"O": 0.42, "Si": 0.0, "Hf": 0.54, "Sm": 0.04, "Zr": 0.0}, "threshold_shift_V": 0.141, "largest_force_left_eV_per_angstrom": 0.215, "dopants": {"Sm": {"effective_coordination_number": 5.13, "oxygen_bond_angstrom": 2.333, "share_of_its_oxygens_on_Si": 0.32, "share_of_its_oxygens_on_Hf": 0.77}, "Zr": {"effective_coordination_number": 5.09, "oxygen_bond_angstrom": 2.08, "share_of_its_oxygens_on_Si": 0.18, "share_of_its_oxygens_on_Hf": 0.91}}, "Si_O_Si_bridges": 42, "oxygens_on_one_Si": 12, "O_O_bonds": 0}, "structure_from_the_learned_potentials": {"cell_angstrom": [10.5, 10.5, 29.0], "elements": "O O O O O Si Si Si Si O Si Si O O O O O O O O Si Si O O Si Si O O O O Si O O Si Si O O Si O O Si Si Si Si O Si O O O O O O Si Si O O O Si O O O O O Si O O O O O Si O O Hf O Hf Hf Hf Hf O O O O O O O O O O O Hf O O O O O O O O O O O O O O Hf Hf Hf O O O O O Hf Hf Hf O O O O O Hf Hf Hf Hf Hf Hf O Hf O Hf Hf O O O O O Hf Hf O O Hf O O O Sm Sm O O O O O O O Sm O Sm O Zr O Zr O Sm O Sm O", "tags": "011010011110010011100101011000111100001111111011100001110000000000111001221111211121211221222121121212211212212121211212122122221122111121222112111111111111111111111", "positions_angstrom": [[1.5, 6.109, 8.475], [0.056, 1.406, 13.801], [0.095, 10.146, 11.673], [9.453, 1.032, 5.148], [9.826, 4.18, 13.319], [4.208, 8.184, 6.153], [9.647, 2.476, 5.943], [9.007, 5.472, 13.786], [10.377, 8.638, 11.12], [4.453, 10.402, 10.949], [7.255, 4.284, 9.439], [3.072, 6.487, 8.341], [7.533, 4.379, 7.844], [10.136, 6.448, 14.549], [8.498, 3.562, 5.529], [2.8, 2.696, 7.467], [2.372, 1.226, 9.902], [2.127, 4.729, 17.541], [3.378, 7.418, 12.45], [9.347, 2.106, 7.506], [7.524, 4.675, 6.258], [8.581, 6.558, 10.859], [7.769, 8.031, 7.586], [4.497, 1.972, 14.629], [6.704, 9.218, 7.616], [0.216, 7.013, 8.836], [7.408, 8.232, 15.011], [3.265, 4.152, 5.382], [8.193, 6.123, 5.873], [9.105, 8.671, 5.346], [3.383, 1.113, 11.233], [3.945, 2.628, 11.248], [9.109, 0.7, 9.648], [8.11, 1.588, 10.587], [9.963, 10.041, 5.659], [0.976, 9.902, 5.14], [5.645, 8.907, 6.431], [2.952, 1.328, 8.331], [6.615, 1.042, 10.273], [1.027, 8.85, 14.937], [5.124, 3.752, 11.312], [4.352, 6.804, 11.346], [9.737, 0.384, 12.859], [4.192, 0.462, 14.042], [9.827, 6.135, 9.883], [2.338, 2.895, 5.91], [8.429, 6.224, 12.447], [3.725, 6.753, 9.818], [7.402, 5.756, 10.104], [3.351, 7.867, 7.506], [0.69, 3.065, 5.778], [9.98, 10.101, 7.281], [4.397, 5.188, 6.021], [5.431, 0.106, 9.688], [5.971, 9.221, 9.069], [6.016, 3.462, 12.599], [5.934, 4.643, 5.818], [2.359, 10.478, 5.755], [3.961, 5.355, 7.589], [3.424, 9.337, 5.333], [2.252, 0.192, 7.387], [2.692, 1.472, 5.16], [4.458, 0.77, 8.595], [8.807, 7.499, 6.479], [10.143, 7.243, 7.343], [4.354, 6.725, 5.406], [0.451, 8.439, 9.591], [8.203, 3.149, 10.148], [5.737, 3.844, 9.806], [9.003, 0.622, 8.063], [7.481, 0.161, 7.633], [4.42, 5.174, 11.761], [3.912, 4.948, 23.432], [5.062, 3.197, 23.856], [0.15, 8.11, 19.4], [8.811, 1.045, 19.826], [3.827, 5.824, 16.977], [0.851, 3.28, 14.249], [10.312, 3.207, 23.86], [3.962, 10.484, 19.78], [3.719, 2.312, 18.697], [5.291, 0.812, 17.269], [2.62, 3.205, 23.807], [10.468, 1.605, 18.89], [5.382, 4.949, 22.042], [1.518, 3.149, 20.222], [1.697, 6.966, 20.224], [5.381, 8.45, 22.04], [10.308, 10.206, 23.855], [7.51, 8.402, 19.546], [7.866, 10.204, 23.806], [7.908, 8.454, 21.848], [5.383, 1.452, 22.037], [6.13, 3.152, 20.133], [2.617, 10.202, 23.803], [0.203, 5.805, 18.642], [0.546, 8.474, 17.478], [2.661, 1.457, 21.848], [7.535, 1.46, 18.492], [2.659, 8.456, 21.843], [1.306, 9.926, 20.198], [5.059, 10.201, 23.853], [5.057, 6.699, 23.855], [9.03, 10.307, 16.316], [5.735, 5.046, 19.576], [1.247, 10.207, 22.33], [9.613, 8.561, 15.471], [7.91, 4.953, 21.851], [10.308, 6.703, 23.856], [10.414, 3.832, 15.998], [7.865, 6.707, 23.806], [6.134, 6.925, 20.22], [6.501, 3.201, 22.331], [2.16, 1.184, 19.544], [1.25, 3.207, 22.332], [9.04, 6.925, 16.702], [8.977, 7.177, 19.748], [7.912, 1.456, 21.849], [9.175, 9.666, 19.483], [7.869, 3.204, 23.807], [5.497, 1.284, 19.217], [3.91, 8.45, 23.429], [9.16, 8.454, 23.434], [1.856, 4.981, 19.5], [6.496, 6.701, 22.331], [9.163, 4.953, 23.435], [2.616, 6.706, 23.799], [3.915, 1.45, 23.431], [2.058, 0.39, 17.572], [2.317, 8.986, 16.526], [6.498, 10.202, 22.33], [0.131, 8.456, 22.044], [6.623, 10.219, 20.218], [6.166, 5.506, 17.753], [3.574, 7.932, 17.777], [2.34, 4.55, 13.908], [9.164, 1.456, 23.435], [7.052, 6.584, 16.202], [0.133, 1.46, 22.044], [2.661, 4.951, 21.846], [1.246, 6.705, 22.327], [0.457, 7.54, 12.089], [5.092, 6.247, 15.428], [0.131, 4.955, 22.042], [3.789, 8.337, 19.933], [6.795, 10.096, 16.234], [6.803, 8.421, 17.662], [4.253, 3.893, 16.337], [3.485, 10.23, 15.345], [3.877, 5.529, 19.206], [3.093, 0.71, 12.806], [9.013, 9.642, 13.652], [8.522, 1.211, 12.098], [0.066, 1.404, 16.743], [1.826, 2.157, 15.687], [1.751, 6.902, 13.625], [2.197, 6.725, 15.959], [0.379, 5.691, 16.674], [7.74, 5.311, 14.801], [3.62, 1.954, 16.566], [5.629, 10.19, 13.875], [6.96, 8.724, 12.834], [8.688, 8.232, 10.973], [4.676, 4.27, 14.145], [5.79, 7.511, 11.578]]}, "structure_after_r2SCAN": {"cell_angstrom": [10.5, 10.5, 29.0], "elements": "O O O O O Si Si Si Si O Si Si O O O O O O O O Si Si O O Si Si O O O O Si O O Si Si O O Si O O Si Si Si Si O Si O O O O O O Si Si O O O Si O O O O O Si O O O O O Si O O Hf O Hf Hf Hf Hf O O O O O O O O O O O Hf O O O O O O O O O O O O O O Hf Hf Hf O O O O O Hf Hf Hf O O O O O Hf Hf Hf Hf Hf Hf O Hf O Hf Hf O O O O O Hf Hf O O Hf O O O Sm Sm O O O O O O O Sm O Sm O Zr O Zr O Sm O Sm O", "tags": "011010011110010011100101011000111100001111111011100001110000000000111001221111211121211221222121121212211212212121211212122122221122111121222112111111111111111111111", "positions_angstrom": [[1.5, 6.109, 8.475], [-0.25, 1.355, 13.809], [-0.064, 10.138, 11.661], [9.453, 1.032, 5.148], [9.402, 4.169, 13.196], [4.208, 8.184, 6.153], [9.647, 2.476, 5.943], [8.585, 5.474, 13.674], [10.202, 8.658, 11.032], [4.427, 10.361, 10.963], [7.188, 4.287, 9.416], [3.072, 6.487, 8.341], [7.533, 4.379, 7.844], [9.701, 6.404, 14.495], [8.498, 3.562, 5.529], [2.8, 2.696, 7.467], [2.326, 1.182, 9.866], [1.63, 4.634, 17.392], [3.209, 7.314, 12.427], [9.347, 2.106, 7.506], [7.524, 4.675, 6.258], [8.449, 6.613, 10.762], [7.769, 8.031, 7.586], [4.03, 1.983, 14.649], [6.704, 9.218, 7.616], [0.197, 6.997, 8.832], [7.0, 8.235, 14.918], [3.265, 4.152, 5.382], [8.193, 6.123, 5.873], [9.105, 8.671, 5.346], [3.302, 1.054, 11.197], [3.899, 2.548, 11.233], [9.075, 0.726, 9.651], [8.031, 1.602, 10.551], [9.963, 10.041, 5.659], [0.976, 9.902, 5.14], [5.645, 8.907, 6.431], [2.952, 1.328, 8.331], [6.55, 1.043, 10.235], [0.551, 8.896, 14.904], [5.053, 3.693, 11.272], [4.21, 6.718, 11.341], [9.514, 0.311, 12.829], [3.787, 0.47, 14.056], [9.731, 6.145, 9.833], [2.338, 2.895, 5.91], [8.178, 6.311, 12.337], [3.668, 6.749, 9.81], [7.29, 5.784, 10.006], [3.351, 7.867, 7.506], [0.69, 3.065, 5.778], [9.98, 10.101, 7.281], [4.397, 5.188, 6.021], [5.393, 0.078, 9.68], [5.956, 9.204, 9.068], [5.929, 3.436, 12.572], [5.934, 4.643, 5.818], [2.359, 10.478, 5.755], [3.961, 5.355, 7.589], [3.424, 9.337, 5.333], [2.252, 0.192, 7.387], [2.692, 1.472, 5.16], [4.458, 0.77, 8.595], [8.807, 7.499, 6.479], [10.143, 7.243, 7.343], [4.354, 6.725, 5.406], [0.417, 8.439, 9.573], [8.139, 3.167, 10.151], [5.677, 3.808, 9.775], [9.003, 0.622, 8.063], [7.481, 0.161, 7.633], [4.263, 5.081, 11.695], [3.208, 4.833, 23.297], [4.358, 3.082, 23.722], [-0.437, 8.206, 19.348], [8.179, 1.042, 19.684], [3.226, 5.907, 16.877], [0.464, 3.3, 14.085], [9.608, 3.091, 23.726], [3.239, 10.429, 19.659], [3.089, 2.342, 18.715], [4.573, 0.823, 17.228], [1.916, 3.089, 23.673], [9.817, 1.54, 18.756], [4.679, 4.833, 21.908], [0.844, 3.046, 20.113], [0.994, 6.838, 20.04], [4.678, 8.334, 21.906], [9.605, 10.09, 23.721], [6.919, 8.278, 19.442], [7.163, 10.089, 23.671], [7.205, 8.338, 21.714], [4.679, 1.336, 21.903], [5.557, 3.029, 20.017], [1.913, 10.086, 23.668], [-0.48, 5.296, 18.528], [0.033, 8.441, 17.454], [1.957, 1.341, 21.714], [6.866, 1.229, 18.326], [1.956, 8.34, 21.709], [0.616, 9.901, 20.102], [4.355, 10.085, 23.718], [4.353, 6.583, 23.721], [8.528, 10.245, 16.221], [5.216, 4.936, 19.393], [0.544, 10.091, 22.196], [9.141, 8.51, 15.413], [7.206, 4.837, 21.716], [9.604, 6.587, 23.722], [9.899, 3.784, 15.794], [7.161, 6.592, 23.672], [5.538, 6.817, 20.102], [5.797, 3.085, 22.196], [1.507, 1.139, 19.423], [0.547, 3.092, 22.198], [8.562, 6.878, 16.638], [8.455, 7.13, 19.574], [7.208, 1.34, 21.715], [8.495, 9.651, 19.492], [7.165, 3.089, 23.673], [4.814, 1.178, 19.163], [3.206, 8.334, 23.294], [8.456, 8.338, 23.299], [1.254, 4.842, 19.35], [5.793, 6.585, 22.197], [8.459, 4.837, 23.3], [1.912, 6.59, 23.664], [3.211, 1.335, 23.297], [1.456, 0.405, 17.451], [1.799, 9.066, 16.466], [5.794, 10.086, 22.196], [-0.572, 8.34, 21.909], [5.823, 10.008, 20.085], [5.975, 5.39, 17.721], [3.098, 7.957, 17.609], [1.98, 4.541, 13.818], [8.46, 1.34, 23.3], [6.588, 6.584, 16.127], [-0.571, 1.344, 21.91], [1.957, 4.835, 21.712], [0.542, 6.589, 22.193], [0.168, 7.526, 12.018], [4.618, 6.317, 15.435], [-0.573, 4.839, 21.907], [3.27, 8.193, 19.823], [6.252, 10.149, 16.206], [6.257, 8.308, 17.549], [3.917, 3.982, 16.365], [3.025, 10.095, 15.202], [3.359, 5.544, 19.03], [2.834, 0.658, 12.706], [8.741, 9.582, 13.563], [8.333, 1.172, 12.07], [-0.498, 1.446, 16.517], [1.407, 2.261, 15.587], [1.46, 6.895, 13.593], [1.603, 6.705, 15.952], [-0.191, 5.576, 16.598], [7.254, 5.34, 14.631], [3.111, 2.184, 16.569], [5.272, 10.295, 13.931], [6.62, 8.896, 12.72], [8.541, 8.287, 10.782], [4.467, 4.297, 14.081], [5.64, 7.411, 11.543]]}, "notes_on_the_results": {"known_limit": "Where our DFT code holds a lanthanide's 4f shell in the core, it uses pslibrary's PAW files with an added f projector. That projector was set by agreement with VASP, so a repeat in VASP isn't wholly independent. "}, "run_times": ["melt and quench of 2 cells with the learned potential PET-MAD, 64 runs (165 atoms): 2,221 to 6,675 s each on 4 vCPUs (AMD EPYC, Intel Xeon).", "r²SCAN relaxation in our DFT code, 128 runs (165 atoms): 161 to 1,222 s each on 16 vCPUs (AMD EPYC, Intel Xeon).", "HSE06 single point in our DFT code, 4 runs (165 atoms): 526 to 1,057 s each on 16 vCPUs (AMD EPYC, Intel Xeon)."]}